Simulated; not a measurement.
{"formula": "RbKTl2Te2", "space_group": "P-3m1", "property": "effective masses", "method": {"name": "r²SCAN+rVV10 without spin–orbit coupling or phonons, as the bare bands' conductivity masses, averaged over each edge's carriers at 300 K", "program": "The DFT code and BoltzTraP2 26.3.1", "known_error": "Without spin–orbit coupling, masses in compounds of Tl, Pb, Bi, Po or At can be far off, and in our tests on two lead chalcogenides were about four times the measured ones or more."}, "notes": ["A carrier's mass is the harmonic mean over directions.", "The distance to the next band is the least at one k-point, among the states within 0.1 eV of the edge.", "Spin–orbit coupling on its heavy atoms can change the masses markedly.", "Coordinates of k are in the reciprocal axes of the conventional cell.", "The remaining notes are on the crystal's structure and ground state.", "The gap in r²SCAN+rVV10 is typically 20 to 30% too narrow, by our tests.", "With spin–orbit coupling a gap in r²SCAN+rVV10 is usually too narrow, so it needn't be nearer the real one than the gap without."], "values": {"electron_mass_mₑ": 0.48, "electron_masses_by_direction_mₑ": {"in the ab plane": 0.35, "along c": 1.7}, "electron_density_of_states_mass_mₑ": 1.9, "effective_density_of_conduction_states_at_300_K_per_cm3": 6.6e+19, "conduction_bottom_at": "near k = (0.15, 0.15, 0)", "distance_to_the_next_conduction_band_eV": 0.65, "hole_mass_mₑ": 0.55, "hole_masses_by_direction_mₑ": {"in the ab plane": 0.48, "along c": 0.78}, "hole_density_of_states_mass_mₑ": 1.3, "effective_density_of_valence_states_at_300_K_per_cm3": 3.8e+19, "valence_top_at": "near k = (0.35, 0.3, 0.5)", "distance_to_the_next_valence_band_eV": 0.0}, "structure": {"cell": {"a": 5.748, "c": 7.512}, "sites": [["Rb", "1a", 0, 0, 0], ["K", "1b", 0, 0, 0.5], ["Tl", "2d", "1/3", "2/3", 0.277], ["Te", "2d", "1/3", "2/3", 0.7329]], "relaxed_in": "r²SCAN+rVV10", "starting_structure": "a calculated one from the Alexandria database"}, "ground_state": {"method": "r²SCAN+rVV10", "program": "dft", "energy_above_hull_meV_per_atom": 23, "magnetic_order": "none"}, "run_times": {"this_property": ["r²SCAN+rVV10 single point with band energies, 2 runs (6 atoms, 48 k-points): 5 s (bands at 2 k-points) and 9 s (bands at 38 k-points) on 4 vCPUs (Intel Xeon).", "r²SCAN+rVV10 single point with band energies, 5 runs (6 atoms, 48 k-points): from 6 s (bands at 228 k-points) to 11 s (bands at 320 k-points) on 16 vCPUs, summing to 40 s.", "BoltzTraP2, band interpolation and Boltzmann transport (6 atoms, 4 bands, 727 irreducible k-points): 24 s on 4 vCPUs (AMD EPYC).", "Together these used 13 vCPU-minutes."]}}